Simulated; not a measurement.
{"formula": "Nb2MnRh3", "space_group": "Cmmm", "property": "electric field gradients and quadrupole couplings", "method": {"name": "r²SCAN", "program": "dft", "known_error": "In our tests on 74 crystals, none a known magnet or with a U, 83 quadrupole couplings lay typically 10% from the measured ones, but small ones can be far off, and in four salts with nearly degenerate d orbitals Fe's Mössbauer splittings were mostly 1.6 to 3 times too large."}, "notes": ["The gradients are for atoms at rest. Vzz is the tensor's principal value of largest size. A coupling is the size of eQVzz/h, for the isotope's tabulated quadrupole moment Q (Stone, IAEA, INDC(NDS)-0833, 2021). A site's number counts its element's sites in the structure's order.", "The gradients are those of the magnetic state, whose order, uneven filling of the orbitals or slight distortion can give a site a gradient or an asymmetry that the structure's symmetry forbids. Where it makes a site's atoms differ, the largest is given. An NQR line leaves out the hyperfine field of that order, which would split it.", "The remaining notes are on the crystal's structure and ground state.", "r²SCAN can give a metal moments that are too large, or that the real one lacks, and can choose the wrong order."], "caution": "Some of these results are doubtful; see the notes after them.", "structure": {"cell": {"a": 4.019, "b": 12.048, "c": 3.72}, "sites": [["Nb", "4i", 0, 0.3388, 0], ["Mn", "2a", 0, 0, 0], ["Rh", "2c", 0.5, 0, 0.5], ["Rh", "4j", 0, 0.1652, 0.5]], "relaxed_in": "r²SCAN", "starting_structure": "a calculated one from the Alexandria database"}, "values": {"sites": {"Nb": {"Vzz_1e21_V_per_m2": 1.4, "asymmetry": 0.09, "Vzz_axis": "along a", "isotope": "93Nb", "quadrupole_coupling_size_MHz": 10.9, "highest_NQR_line_MHz": 1.81}, "Mn": {"Vzz_1e21_V_per_m2": 1.02, "asymmetry": 0.59, "isotope": "55Mn", "quadrupole_coupling_size_MHz": 8.15, "highest_NQR_line_MHz": 2.31}, "Rh1": {"Vzz_1e21_V_per_m2": -3.2, "asymmetry": 0.65}, "Rh2": {"Vzz_1e21_V_per_m2": 4.01, "asymmetry": 0.58}}}, "ground_state": {"method": "r²SCAN", "program": "dft", "energy_above_hull_meV_per_atom": 11, "magnetic_order": "ferromagnetic"}, "notes_on_the_results": {"notes": ["By Löwdin's projections, Nb's d orbitals hold 4.21 electrons, and dxy + dx²−y² − (dxz + dyz)/2 − dz² is −0.04, with z along the axis of Vzz. These counts move charge from anions to cations, so they compare only between sites with like neighbours, and to about 0.03 electron. A positive imbalance makes Vzz more positive, but uneven p orbitals, which aren't counted, often outweigh it.", "At Mn, Rh1 and Rh2, a coarser mesh of k-points may change the gradient by up to a quarter, or by 0.04 × 10²¹ V/m² where it is small."]}, "run_times": {"this_property": ["r²SCAN single point with electric field gradients, 2 runs (6 atoms, spin-polarised): 42 s (2,080 k-points) and 2.0 min (4,500 k-points) on 16 vCPUs.", "r²SCAN single point (6 atoms, 972 k-points, spin-polarised): 79 s on 4 vCPUs (AMD EPYC).", "Together these used 49 vCPU-minutes."]}}